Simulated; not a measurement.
{"material": "amorphous Zr₈₇Ti₁₃ oxide", "nominal_atomic_percent": {"O": 66.67, "Ti": 4.33, "Zr": 29.0}, "how_its_cells_were_made": "The learned potential PET-MAD-S 1.6 cooled 6 melts of about 100 atoms (starting temperature 3500 to 4000 K) at 78 to 240 K/ps, with its pressure corrected to DFT's, to 45% of their starting temperature, and then to 300 K in a few ps. VASP, in r²SCAN+rVV10 without spin, then relaxed each glass's atoms and volume at 0 K. Springs kept the hot anions from pairing. So fast a quench leaves more disorder than a real glass has, and the composition may really crystallise or unmix.", "cell": "Number 5 of 6. One cell's values scatter about the glass's.", "atoms_in_the_cell": {"O": 68, "Ti": 5, "Zr": 29}, "structure": {"method": "A learned potential's quench, last relaxed in r²SCAN+rVV10 by our DFT code.", "cubic_cell_side_angstrom": 10.724, "positions_angstrom": {"O": [[7.61, 1.44, 4.0], [2.59, 9.52, 10.24], [7.87, 5.75, 2.35], [3.17, 4.48, 0.79], [8.9, 2.35, 7.45], [2.77, 0.76, 1.97], [1.59, 9.56, 3.64], [6.0, 2.25, 8.43], [7.23, 0.03, 1.47], [9.92, 10.5, 6.55], [8.52, 4.68, 10.47], [10.38, 1.4, 4.83], [3.37, 3.65, 5.88], [6.07, 4.93, 9.06], [7.51, 0.44, 6.37], [0.78, 3.92, 4.84], [3.53, 1.97, 7.9], [3.95, 8.34, 6.51], [3.54, 4.35, 8.75], [0.31, 1.98, 9.75], [8.89, 3.77, 4.99], [0.75, 10.14, 1.36], [0.18, 10.02, 8.61], [7.95, 9.28, 3.31], [1.38, 7.59, 8.0], [6.21, 7.39, 3.28], [5.21, 0.96, 3.08], [1.79, 9.99, 6.59], [2.12, 1.08, 4.75], [9.79, 7.8, 2.2], [1.65, 7.68, 5.32], [4.01, 8.96, 3.64], [10.4, 6.9, 10.5], [0.53, 2.68, 2.03], [5.75, 3.65, 2.29], [4.26, 0.01, 5.73], [6.23, 9.15, 5.09], [4.71, 10.22, 8.68], [9.84, 8.62, 4.82], [9.58, 10.64, 10.52], [1.9, 7.64, 1.76], [5.2, 5.86, 6.74], [0.87, 2.2, 7.24], [5.49, 6.14, 0.98], [2.86, 1.8, 10.26], [9.53, 7.31, 7.45], [9.17, 4.9, 7.93], [1.45, 5.58, 2.99], [4.82, 7.52, 9.41], [4.9, 9.19, 1.14], [4.48, 5.72, 3.97], [5.56, 2.54, 5.69], [8.43, 2.12, 10.05], [6.53, 8.16, 7.57], [0.75, 4.46, 10.07], [5.34, 1.89, 0.3], [7.04, 4.15, 6.93], [1.05, 4.72, 7.54], [2.56, 6.65, 10.01], [7.43, 10.14, 8.9], [9.96, 6.11, 4.19], [7.74, 8.19, 0.8], [8.7, 3.01, 2.07], [7.76, 6.94, 9.52], [9.72, 0.23, 2.88], [3.23, 3.08, 3.28], [10.23, 5.11, 1.47], [7.39, 6.65, 5.49]], "Ti": [[0.85, 0.81, 6.12], [5.94, 5.53, 2.52], [2.95, 9.36, 5.18], [8.75, 6.42, 0.55], [4.57, 1.3, 9.23]], "Zr": [[5.92, 9.98, 6.89], [4.37, 5.62, 10.1], [9.13, 9.65, 1.47], [3.76, 2.5, 1.34], [6.56, 8.56, 9.87], [0.13, 8.6, 6.7], [0.98, 0.1, 10.23], [3.14, 8.35, 8.71], [2.9, 9.38, 1.74], [7.64, 3.57, 8.92], [0.07, 6.13, 8.66], [7.4, 6.29, 7.52], [10.09, 4.25, 3.35], [4.92, 3.88, 7.25], [1.46, 5.79, 0.88], [0.91, 0.91, 2.99], [0.7, 7.57, 3.53], [10.33, 3.72, 6.51], [5.34, 7.22, 5.26], [8.31, 7.28, 3.78], [6.97, 1.94, 2.05], [8.83, 10.57, 4.71], [1.92, 3.12, 8.79], [2.73, 4.66, 4.33], [9.94, 3.22, 0.39], [7.53, 2.46, 5.79], [4.1, 1.72, 4.65], [5.94, 9.58, 2.82], [9.06, 0.49, 8.62]]}}, "density": {"method": "The volume that VASP's r²SCAN+rVV10 gave after the learned potential's quench.", "known_error": "It was 4% from the measured density (root mean square) in 45 oxide glasses and dense films.", "g_per_cm3": 5.35}, "thermal_conductivity": {"method": "Calculated by the harmonic theory of Allen and Feldman, in r²SCAN+rVV10 without spin, by our plane-wave PAW DFT code. That relaxed the cell's atoms again at its volume, to 0.003 eV/Å, and found its force constants by perturbation theory, at 500 eV and Γ. They were interpolated to 4×4×4 wavevectors, with the long-ranged forces of the Born charges. A mode's diffusivity sums its couplings to the others by the heat flux, and we gave that sum's delta function a Gaussian's standard deviation of 1.1 meV, which is four spacings of the lower half of the modes. The modes have Bose–Einstein statistics, and the structure is frozen at every temperature. Anharmonicity, the long free paths of sound waves, any electrons' heat and a film's interfaces are left out.", "known_error": "It usually reads low, and it failed its check on films. For about 55 bulk oxide glasses at room temperature, it gave a median 0.8 of the measured value, and 0.65 to 1.1 for eight in ten. About a quarter of those were measured as diffusivities, which we multiplied by our own heat capacities. For 19 oxide and nitride films the median was 0.8 too, but that range was 0.5 to 1.6, and it predicted the changes between one laboratory's films no better than assuming none. In–Zn and In–Ga–Zn oxides read 0.45 to 0.75, and no oxide of Hf or Zr could be checked. Other temperatures are nearly unchecked, and the cold values can be much lower still, as Si₃N₄'s was at 100 K.", "at_300_k_w_per_m_k": 1.11, "along_x_y_and_z_at_300_k_w_per_m_k": [1.15, 1.06, 1.11], "by_temperature_w_per_m_k": {"100 K": 0.517, "150 K": 0.747, "200 K": 0.912, "250 K": 1.03, "300 K": 1.11, "400 K": 1.21, "500 K": 1.26, "600 K": 1.29}}, "dielectric_response": {"method": "Perturbation theory in r²SCAN+rVV10 by our DFT code, on a shifted 2×2×2 mesh, with the ions' part from the harmonic modes at Γ. One soft mode can dominate that part in a cell.", "known_error": "These weren't themselves checked against measurements. In 356 oxide cells both constants were a median 2% above those of a method in VASP, whose static constant erred by about 25% against measured oxides. That one was 1.6 to 1.8 times too high for five of nine films with much La or Zr, and only 0.4 to 0.6 of the four highest measured constants, those of Nb₂O₅, SrTa₂O₆, LaLuO₃ and a bismuth borate.", "electronic_dielectric_constant": 4.94, "static_dielectric_constant": 27.0, "mean_born_charges_e": {"O": -2.58, "Ti": 4.78, "Zr": 5.24}}, "notes_on_the_results": {"remarks": ["1 of the 6 melts showed Bragg peaks at first, and ended amorphous only when cooled again, faster."]}, "run_times": ["r²SCAN+rVV10 relaxation, perturbation theory with a field and Allen–Feldman sums in our DFT code (102 atoms): 688 s on 16 vCPUs (AMD EPYC)."]}